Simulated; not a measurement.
{"formula": "Pd6Ag3Ga", "space_group": "P2_1/m", "property": "orbital make-up of the electronic states", "method": {"name": "r²SCAN, with Löwdin's projections of the states", "program": "our DFT code", "known_error": "In our tests on 61 crystals, our DFT code and VASP agreed within 0.05 eV on a centre and 1 point on a share nine times in ten, but another choice of orbitals often changes a share by 10 to 60% of itself, and typically moves a centre by 0.1 eV, or by 0.3 for an early metal's d and 0.7 for a metal's p."}, "notes": ["Our DFT code projects the states on free atoms' orbitals, made orthogonal by Löwdin's method, and our own script averages over energy, so counts and shares are approximate.", "A shell's centre is the mean energy of the middle 80% of its filled states, over all its element's atoms, and its marks are the means around their 10% and 90% points. Its count includes its share of the bonds, so a formally empty shell has one too.", "Energies are from the Fermi level, and states are counted down to −12 eV, or −17 for Ga 4s and Ga 4p. A shell may have gaps between its marks, so its centre is a mean and needn't be a level. Weight in a distant band can pull a mark far out, and the centre too.", "Densities of states are of both spins, and are converged to about 5%, except beside narrow peaks and in dips. Those at the Fermi level are averaged over about 0.1 eV, so beside a steep edge they take in its tail.", "The rest of the states lies in shells that aren't named, such as most elements' outer s, or in no orbital, as between the atoms. Most metals' empty p shells aren't projected on, so their neighbours' counts and shares take in part of that weight."], "structure": {"cell": {"a": 8.487, "b": 4.094, "c": 8.974, "beta": 94.86}, "sites": [["Pd", "2e", 0.0441, 0.25, 0.3919], ["Pd", "2e", 0.1559, 0.25, 0.6877], ["Pd", "2e", 0.2191, 0.25, 0.989], ["Pd", "2e", 0.4514, 0.25, 0.598], ["Pd", "2e", 0.6534, 0.25, 0.2039], ["Pd", "2e", 0.8812, 0.25, 0.8282], ["Ag", "2e", 0.3426, 0.25, 0.2895], ["Ag", "2e", 0.5547, 0.25, 0.9039], ["Ag", "2e", 0.7532, 0.25, 0.5121], ["Ga", "2e", 0.9338, 0.25, 0.1236]], "relaxed_in": "r²SCAN", "starting_structure": "a calculated one from the Alexandria database"}, "values": {"filled_shells": {"Pd 4d": {"electrons_per_atom": 9.4, "centre_eV": -2.33, "lower_mark_eV": -4.6, "upper_mark_eV": -0.7}, "Ag 4d": {"electrons_per_atom": 9.8, "centre_eV": -4.24, "lower_mark_eV": -5.3, "upper_mark_eV": -2.2}, "Ga 4s": {"electrons_per_atom": 1.1, "centre_eV": -6.98, "lower_mark_eV": -8.7, "upper_mark_eV": -1.6}, "Ga 4p": {"electrons_per_atom": 2.0, "centre_eV": -3.91, "lower_mark_eV": -6.0, "upper_mark_eV": -1.1}}, "states_at_the_fermi_level_per_eV_per_atom": 0.44, "mean_states_per_eV_per_atom_in_ranges_from_the_fermi_level": {"−1.5 to 0 eV": 1.39, "−0.3 to 0 eV": 0.67, "0 to 0.3 eV": 0.34, "0 to 1.5 eV": 0.27}, "shares_at_the_fermi_level_percent": {"Pd 4d": 66, "Ga 4p": 5, "Ag 4d": 5, "Ga 4s": 3, "the rest": 21}, "states_at_the_fermi_level_per_eV_per_atom_of_its_element": {"Pd 4d": 0.48, "Ag 4d": 0.076, "Ga 4s": 0.11, "Ga 4p": 0.23}}, "ground_state": {"method": "r²SCAN", "program": "our DFT code", "energy_above_hull_meV_per_atom": 16, "magnetic_order": "none"}, "notes_on_the_results": {"notes": ["Within 1.5 eV of the Fermi level the density of states, per eV and atom and averaged over about 0.1 eV, is highest (1.94) at −1.30 eV. Within 1.5 eV of the Fermi level it is lowest (0.23) at +1.20 eV."]}, "run_times": {"this_property": ["Our DFT code, r²SCAN single point with density of states (20 atoms, 180 k-points, 1,024-point k-mesh for the density of states): 3.2 min on 16 vCPUs (Intel Xeon)."]}}